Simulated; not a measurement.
{"formula": "ZrZnGe", "space_group": "Pnma", "property": "orbital make-up of the electronic states", "method": {"name": "r²SCAN, with Löwdin's projections of the states", "program": "our DFT code", "known_error": "In our tests on 61 crystals, our DFT code and VASP agreed within 0.05 eV on a centre and 1 point on a share nine times in ten, but another choice of orbitals often changes a share by 10 to 60% of itself, and typically moves a centre by 0.1 eV, or by 0.3 for an early metal's d and 0.7 for a metal's p."}, "notes": ["Our DFT code projects the states on free atoms' orbitals, made orthogonal by Löwdin's method, and our own script averages over energy, so counts and shares are approximate.", "A shell's centre is the mean energy of the middle 80% of its filled states, over all its element's atoms, and its marks are the means around their 10% and 90% points. Its count includes its share of the bonds, so a formally empty shell has one too.", "In our tests against measurement (in arXiv:1505.05245 and arXiv:2007.11150), r²SCAN put the d states of Zn and Cd 1.6 to 3.2 eV too high.", "Energies are from the Fermi level, and states are counted down to −17 eV. A shell may have gaps between its marks, so its centre is a mean and needn't be a level. Weight in a distant band can pull a mark far out, and the centre too.", "Densities of states are of both spins, and are converged to about 5%, except beside narrow peaks and in dips. Those at the Fermi level are averaged over about 0.1 eV, so beside a steep edge they take in its tail.", "The rest of the states lies in shells that aren't named, such as most elements' outer s, or in no orbital, as between the atoms. Most metals' empty p shells aren't projected on, so their neighbours' counts and shares take in part of that weight."], "values": {"filled_shells": {"Zr 4d": {"electrons_per_atom": 3.4, "centre_eV": -2.4, "lower_mark_eV": -7.0, "upper_mark_eV": -0.6}, "Zn 3d": {"electrons_per_atom": 9.9, "centre_eV": -8.16, "lower_mark_eV": -8.4, "upper_mark_eV": -7.8}, "Ge 4s": {"electrons_per_atom": 1.4, "centre_eV": -9.8, "lower_mark_eV": -11.3, "upper_mark_eV": -5.2}, "Ge 4p": {"electrons_per_atom": 3.5, "centre_eV": -3.81, "lower_mark_eV": -7.1, "upper_mark_eV": -1.8}}, "states_at_the_fermi_level_per_eV_per_atom": 0.13, "mean_states_per_eV_per_atom_in_ranges_from_the_fermi_level": {"−1.5 to 0 eV": 0.39, "−0.3 to 0 eV": 0.17, "0 to 0.3 eV": 0.23, "0 to 1.5 eV": 0.48}, "shares_at_the_fermi_level_percent": {"Zr 4d": 79, "Ge 4p": 10, "Zn 3d": 1, "Ge 4s": 1, "the rest": 9}, "states_at_the_fermi_level_per_eV_per_atom_of_its_element": {"Zr 4d": 0.31, "Zn 3d": 0.005, "Ge 4s": 0.003, "Ge 4p": 0.04}}, "structure": {"cell": {"a": 6.593, "b": 3.934, "c": 7.904}, "sites": [["Zr", "4c", 0.0114, 0.25, 0.1741], ["Zn", "4c", 0.1756, 0.25, 0.5825], ["Ge", "4c", 0.2852, 0.25, 0.8891]], "relaxed_in": "r²SCAN", "starting_structure": "a calculated one from the Alexandria database"}, "ground_state": {"method": "r²SCAN", "program": "our DFT code", "energy_above_hull_meV_per_atom": 24, "magnetic_order": "none"}, "notes_on_the_results": {"notes": ["Within 1.5 eV of the Fermi level the density of states, per eV and atom and averaged over about 0.1 eV, is highest (0.63) at +0.85 eV. Within 1.5 eV of the Fermi level it is lowest (0.10) at +0.05 eV.", "The remaining notes are on the crystal's structure and ground state.", "The crystal lies 24 meV per atom above another structure of this formula, one built by analogy with a form of HfCuGe, in space group I4/mmm."]}, "run_times": {"this_property": ["Our DFT code, r²SCAN single point with density of states (12 atoms, 270 k-points, 1,530-point k-mesh for the density of states): 44 s on 16 vCPUs (Intel Xeon)."]}}